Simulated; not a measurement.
{"title": "SiH₂Cl₂(g) + NH₂* → NH(SiH₂Cl)* + HCl(g), at a surface Ga atom on otherwise H-covered GaN(0001)", "sort": "exchange with a surface group", "process": "epitaxy on GaN from the vapour, or its doping, pretreatment or contamination", "equation": "SiH₂Cl₂(g) + NH₂* → NH(SiH₂Cl)* + HCl(g)", "surface": "H-covered GaN(0001): the face that ends in Ga. Three top atoms in four bear H, except at the reacting site. The site is two neighbouring top atoms (Ga and Ga), of which the first bears NH₂ and the second H. The step takes place at the first of those two atoms. In the equation, * marks a group on the surface.", "molecules": ["dichlorosilane"], "series": [{"series": "exchange with a surface group, as the reaction changes (crystal: GaN; face: (0001); cover of the other sites: H; other atom's group: H; at a surface Ga atom, with one top atom in four uncovered)", "what_changes": "the reaction", "here": "SiH₂Cl₂(g) + NH₂* → NH(SiH₂Cl)* + HCl(g)"}, {"series": "exchange with a surface group, as the crystal changes (reaction: SiH₂Cl₂(g) + NH₂* → NH(SiH₂Cl)* + HCl(g); face: (0001); cover of the other sites: H; other atom's group: H)", "what_changes": "the crystal", "here": "GaN, at a surface Ga atom, with one top atom in four uncovered"}], "method": {"slab": "The slab has 8 atomic layers, and was built at the bulk's r²SCAN+rVV10 lattice constants. Its lowest two layers are held, as is the underside's ending of H on three dangling bonds in four and BF₃ on the fourth. The top's reconstruction and cover were chosen, and weren't tested against others. For this record DFT relaxed all but the 45 held atoms of the slab's 128 (Ga₄₈B₃N₄₉H₁₉F₉), in a periodic cell of 11.01 by 11.01 Å at 120° (1.05 nm²) that is 27.5 Å high.", "dft": "Plane-wave PAW DFT in our DFT code, with a cutoff of 570 eV (around which the plane waves fade out), a 2×2 mesh of k-points shifted from Γ by 0.5 and 0.5 of a step, Gaussian smearing of 0.02 eV and a dipole correction. Each gas is one molecule in a box, at the same cutoff. Structures were converged on r²SCAN+rVV10's own forces, to 0.03 eV/Å unless a doubt says otherwise, by our optimiser, in which a learned potential only chooses the next point. Each energy is then a single point with a search for lower electronic states, magnetic ones included. The values in HSE06-D3(BJ), rev-vdW-DF2, RPBE and ωB97M-V are such single points on r²SCAN+rVV10's structures, and not those methods' own minima or saddles. RPBE has no dispersion term, so can put a state that dispersion binds, as it does a large adsorbed molecule, far too high.", "search": "Paths were searched with the potential PET-MAD (PET-MAD-S 1.6, learned from r²SCAN without spin), with D3(BJ) added. From 4 choices of reacting atoms it relaxed 112 poses with the bonds half made, tried to climb from 22 of them to saddles, and drove the bonds from 26 other starts, and found 1 path. The choices were of these sorts: the two bonds swap partners; the molecule's Si atom gives one of its own H atoms to the leaving group, and takes the surface's. One of the lowest paths was then tried in DFT. Each saddle has a negative curvature in DFT, and was followed down on both sides. A lower path, or another reaction altogether, may exist. Any barrier between the gas and the path's start wasn't searched for in DFT.", "zero_point_terms": "They are harmonic, from the vibrations of 10 atoms at and around the reacting bonds, with all the others held. Each is for r²SCAN+rVV10's own states, and needn't suit a method whose value is between others.", "warnings": "The optimiser's points go through the program's interface for dynamics, which can warn of a trajectory's energy whenever the search jumps to an unrelated structure. A real change of electronic state at a given structure shows against its single point, and is then listed as a doubt."}, "known_errors": ["This sort of step hasn't been checked against measurements. Where 17 of our saddles' energies from the gas were set against experiments, mostly for small molecules on silicon and metals, r²SCAN+rVV10 was off by 0.38 eV on average (70% of their mean size), and too low in 16. On the same structures the error was 0.30 eV (55%) in rev-vdW-DF2, 0.28 eV (51%) in RPBE.", "In 94 random steps of this kind, a second search with two to four times the tries found a path more than 0.1 eV lower, or one with no barrier, in 6, where barriers averaged 1.0 eV. Six slower ones hadn't ended, and neither search can find a mechanism that wasn't among its routes.", "On our structures, mostly of non-metals, VASP's single points repeated 133 of r²SCAN+rVV10's barriers to 0.008 eV on average (1% of their mean size), and 159 reaction energies to 0.012 eV (1%). A finer k-mesh moved such values by under 0.01 eV on average (under 1%), and by 0.17 eV at most.", "Energies are electronic ones, extrapolated to no smearing, with no zero-point, thermal or entropy terms and no spin–orbit coupling. They hold for this slab and coverage, and the slab's size wasn't varied for this case."], "doubts": ["Some of these results are doubtful; see the notes after them."], "reacting_bonds": {"site_and_mechanism": "the molecule's Si atom gives one of its own H atoms to the leaving group, and takes the surface's", "bonds_to_form": ["Si129–N126", "Si129–H127", "H132–Cl130"], "bonds_to_break": ["Si129–Cl130", "Si129–H132", "N126–H127"]}, "outcome": "One saddle was found on the path. After that the atoms had to be dragged into the product's bonding, and fell out of it when they were let go, so the path's end is no minimum. The path's end lies 2.11 eV above the saddle, so the whole step needs more than its barrier.", "values": [{"quantity": "barrier, for a later part of the step, with further reactions", "definition": "The energy of the saddle less that of the path's start. It isn't that of the equation as written, since other bonds have changed too (in the saddle, H121–H127 formed).", "eV": {"r²SCAN+rVV10": 1.67, "HSE06-D3(BJ)": 1.74, "rev-vdW-DF2": 1.56, "RPBE": 1.4, "ωB97M-V": 1.78}, "agreement": "The slab's 4 methods with dispersion span 0.22 eV, or 13% of r²SCAN+rVV10's value.", "zero_point_term_to_add_eV": {"r²SCAN+rVV10": -0.13}}, {"quantity": "saddle's energy from the gas, for a later part of the step, with further reactions", "definition": "The energy of the saddle less that of the reactants apart. It's negative where the saddle lies below the gas's level. It isn't that of the equation as written, since other bonds have changed too (in the saddle, H121–H127 formed).", "eV": {"r²SCAN+rVV10": -0.49, "HSE06-D3(BJ)": -0.59, "rev-vdW-DF2": -0.35, "RPBE": 0.44, "ωB97M-V": -0.48}, "agreement": "The slab's 4 methods with dispersion agree on the sign, and span 0.24 eV, or 49% of r²SCAN+rVV10's value. RPBE, without dispersion, has the opposite sign to r²SCAN+rVV10.", "zero_point_term_to_add_eV": {"r²SCAN+rVV10": -0.1}}, {"quantity": "largest rise, with further reactions", "definition": "Each method's own largest rise from one state to a later one, between the reactants and the products, among the states that it calculated. In r²SCAN+rVV10 it's from the path's start to the products apart. It isn't that of the equation as written, since other bonds have changed too (in the surface after the step, Ga1–Si129, Ga3–Si129, H125–Si129 and H127–H133 formed, and Si129–H133 parted).", "eV": null, "withheld_because": ["The surface after the step isn't the equation's product, since Si129–H127 parted again as it relaxed."]}, {"quantity": "adsorption energy", "definition": "The energy of the adsorbed complex less that of the reactants apart. It's negative where the gas binds. In that state N126–Si129 formed already, though none of the step's bonds has parted. The value includes a change of the surface's own, in which Ga1–N126 parted. Only places near the reacting sites were searched.", "eV": {"r²SCAN+rVV10": -0.67, "HSE06-D3(BJ)": -0.84, "rev-vdW-DF2": -0.55, "RPBE": 0.18, "ωB97M-V": -0.62}, "agreement": "The slab's 4 methods with dispersion agree on the sign, and span 0.29 eV, or 43% of r²SCAN+rVV10's value. RPBE, without dispersion, has the opposite sign to r²SCAN+rVV10.", "zero_point_term_to_add_eV": {"r²SCAN+rVV10": 0.03}}, {"quantity": "reaction energy, with further reactions", "definition": "The energy of the products apart less that of the reactants apart. It's negative where the step releases energy. The surface after was relaxed from this path's end, and may not be in its lowest form. It isn't that of the equation as written, since other bonds have changed too (in the surface after the step, Ga1–Si129, Ga3–Si129, H125–Si129 and H127–H133 formed, and Si129–H133 parted).", "eV": null, "withheld_because": ["The surface after the step isn't the equation's product, since Si129–H127 parted again as it relaxed."]}, {"quantity": "reaction energy to the lowest product found", "definition": "The same equation's energy, to the lowest product of a separate search over sites and conformers, which a learned potential proposed and DFT relaxed. No path to that product was calculated. This case's series take this value. In it N126 is bonded to H127, Si129 and Ga6; H128 is bonded to Si129; Si129 is bonded to H128, H133, N126 and Cl131. It's also held by Ga1–Cl131.", "eV": {"r²SCAN+rVV10": -0.22, "HSE06-D3(BJ)": -0.36, "rev-vdW-DF2": -0.11, "RPBE": 0.45, "ωB97M-V": -0.34}, "agreement": "The slab's 4 methods with dispersion agree on the sign, and span 0.25 eV, or 114% of r²SCAN+rVV10's value. RPBE, without dispersion, has the opposite sign to r²SCAN+rVV10."}], "notes": ["Where two minima follow each other on the path, the saddle between them wasn't located. They can differ in conformation or in bonding.", "No rate is given, since the barrier or the vibrations that were calculated don't support one."], "states": {"about": "All of these are r²SCAN+rVV10's, unless a key names another method. An atom's number is its place in the cell, and a bonded neighbour is any atom within about 1.3 times the sum of the covalent radii, which at a saddle can be a mere contact. Energies count from the surface before the step, with any arriving gas far away. An imaginary wavenumber is from DFT's curvature along a direction that the optimiser's model gave, so its size is a lower limit. Stiff vibrations are the harmonic ones above 1300 cm⁻¹, of the atoms around the reacting bonds alone. A slab's gap and edges are those of the whole thin slab at its k-points, surface states and underside included, so they aren't the material's own. Those points omit Γ, so they can overstate even the slab's gap, and serve only to compare states. Where a molecule has no bound empty level, its LUMO is a state of its box. The dipole is the whole cell's, and is positive where its positive end is on top.", "in_order": [{"state": "the surface before the step", "is": "a minimum", "lengths_Å": {"N126–H127": 1.02}, "stiff_vibrations_per_cm": [1542, 1952, 3432, 3525], "bonded_neighbours_Å": {"N126": "H128 1.02, H127 1.02, Ga6 2.08, Ga1 2.09", "H127": "N126 1.02"}, "bader_charges_e": {"N126": -1.3, "H127": 0.4}, "gap_eV": {"r²SCAN+rVV10": 3.23, "HSE06-D3(BJ)": 4.12}, "band_edges_from_the_vacuum_eV": {"r²SCAN+rVV10": {"highest_filled": -6.6, "lowest_empty": -3.37}, "HSE06-D3(BJ)": {"highest_filled": -7.12, "lowest_empty": -3.0}}, "dipole_e_Å": 0.96}, {"state": "the arriving gas", "is": "a molecule of SiH₂Cl₂", "lengths_Å": {"H132–Cl130": 2.87, "Si129–Cl130": 2.04, "Si129–H132": 1.47}, "stiff_vibrations_per_cm": [2268, 2280], "bonded_neighbours_Å": {"Si129": "H133 1.47, H132 1.47, Cl130 2.04, Cl131 2.04", "Cl130": "Si129 2.04", "H132": "Si129 1.47"}, "bader_charges_e": {"Si129": 2.91, "Cl130": -0.78, "H132": -0.68}, "homo_lumo_gap_eV": {"r²SCAN+rVV10": 7.38, "HSE06-D3(BJ)": 8.03}}, {"state": "the adsorbed complex", "is": "a minimum off the path, the lowest that was found with the gas whole, which may lie at another site", "energy_eV": -0.67, "lengths_Å": {"H132–Cl130": 3.27, "Si129–Cl130": 2.07, "Si129–H132": 1.62, "Si129–N126": 2.02, "H132–Ga1": 1.75}, "stiff_vibrations_per_cm": [1559, 1764, 1934, 2281, 3406, 3475], "bonded_neighbours_Å": {"Ga1": "H132 1.75, N13 1.92, N23 1.92, N16 1.92", "N126": "H128 1.02, H127 1.02, Ga6 1.98, Si129 2.02", "Si129": "H133 1.47, H132 1.62, N126 2.02, Cl130 2.07, Cl131 2.13", "Cl130": "Si129 2.07", "H132": "Si129 1.62, Ga1 1.75"}, "bader_charges_e": {"Ga1": 1.59, "N126": -1.42, "Si129": 2.91, "Cl130": -0.77, "H132": -0.63, "sum over the atoms from the gas": 0.08}, "gap_eV": {"r²SCAN+rVV10": 3.26, "HSE06-D3(BJ)": 4.16}, "dipole_e_Å": 0.5, "other_bonds_since_the_reactants": "Ga1–H132 formed, and Ga1–N126 parted"}, {"state": "the path's start", "is": "a minimum", "energy_eV": -2.17, "lengths_Å": {"Si129–N126": 1.78, "Si129–H127": 2.34, "H132–Cl130": 5.09, "Si129–Cl130": 4.78, "Si129–H132": 1.46, "N126–H127": 1.03}, "stiff_vibrations_per_cm": [1537, 1946, 2076, 2325, 3328, 3371], "bonded_neighbours_Å": {"N126": "H127 1.03, H128 1.03, Si129 1.78, Ga6 2.08", "H127": "N126 1.03", "Si129": "H132 1.46, H133 1.50, N126 1.78, Cl131 2.03", "Cl130": "Ga1 2.21", "H132": "Si129 1.46"}, "bader_charges_e": {"N126": -1.59, "H127": 0.44, "Si129": 2.95, "Cl130": -0.66, "H132": -0.66, "sum over the atoms from the gas": 0.17}, "gap_eV": {"r²SCAN+rVV10": 3.27, "HSE06-D3(BJ)": 4.16}, "dipole_e_Å": 0.98, "other_bonds_since_the_reactants": "Ga1–Cl130 formed, and Ga1–N126 parted"}, {"state": "the saddle", "is": "a saddle", "energy_eV": -0.49, "lengths_Å": {"Si129–N126": 1.73, "Si129–H127": 2.77, "H132–Cl130": 2.9, "Si129–Cl130": 3.44, "Si129–H132": 1.47, "N126–H127": 1.96}, "angles_deg": {"Cl130–Si129–N126": 87, "H132–Si129–N126": 111, "H127–N126–Si129": 97, "Cl130–Si129–H127": 106, "H132–Si129–H127": 88, "N126–H127–Si129": 38, "Si129–Cl130–H132": 25, "Si129–H132–Cl130": 99}, "imaginary_wavenumber_per_cm": 172, "stiff_vibrations_per_cm": [2218, 2297, 3377, 3419], "bonded_neighbours_Å": {"N126": "H128 1.02, Si129 1.73, Ga6 1.90", "H127": "H121 0.80", "Si129": "H132 1.47, H133 1.48, N126 1.73, Cl131 2.05", "Cl130": "Ga1 2.17", "H132": "Si129 1.47"}, "bader_charges_e": {"N126": -1.69, "H127": 0.18, "Si129": 2.96, "Cl130": -0.63, "H132": -0.69}, "gap_eV": {"r²SCAN+rVV10": 3.24, "HSE06-D3(BJ)": 4.14}, "dipole_e_Å": 0.46, "other_bonds_since_the_reactants": "Ga1–Cl130 and H121–H127 formed, and Ga1–N126 and Ga8–H121 parted"}, {"state": "intermediate 1", "is": "a minimum", "energy_eV": -0.5, "lengths_Å": {"Si129–N126": 1.72, "Si129–H127": 2.94, "H132–Cl130": 2.94, "Si129–Cl130": 3.47, "Si129–H132": 1.47, "N126–H127": 2.37}, "other_bonds_since_the_reactants": "Ga1–Cl130 and H121–H127 formed, and Ga1–N126 and Ga8–H121 parted"}, {"state": "the path's end", "is": "no minimum, but the point to which the atoms were dragged", "energy_eV": 1.62, "lengths_Å": {"Si129–N126": 1.68, "Si129–H127": 1.84, "H132–Cl130": 1.34, "Si129–Cl130": 3.68, "Si129–H132": 2.41, "N126–H127": 2.88}, "other_bonds_since_the_reactants": "Ga1–Cl130 and H127–H133 formed, and Ga1–N126 and Si129–H133 parted"}, {"state": "the surface after the step", "is": "a minimum", "lengths_Å": {"Si129–N126": 1.68, "Si129–H127": 3.82, "N126–H127": 3.26}, "stiff_vibrations_per_cm": [1969, 3567, 4414], "bonded_neighbours_Å": {"N126": "H128 1.01, Si129 1.68, Ga6 1.90", "H127": "H133 0.74", "Si129": "N126 1.68, H125 1.74, Cl131 2.04, Ga1 2.44, Ga3 3.00"}, "bader_charges_e": {"N126": -1.76, "H127": 0.0, "Si129": 1.97}, "gap_eV": {"r²SCAN+rVV10": 3.14, "HSE06-D3(BJ)": 3.96}, "band_edges_from_the_vacuum_eV": {"r²SCAN+rVV10": {"highest_filled": -6.76, "lowest_empty": -3.61}, "HSE06-D3(BJ)": {"highest_filled": -7.23, "lowest_empty": -3.27}}, "dipole_e_Å": 0.82, "other_bonds_since_the_reactants": "Ga1–Si129, Ga3–Si129, H125–Si129 and H127–H133 formed, and Ga1–N126 and Si129–H133 parted"}, {"state": "the leaving gas", "is": "a molecule of HCl", "lengths_Å": {"H132–Cl130": 1.28}, "stiff_vibrations_per_cm": [2970], "bonded_neighbours_Å": {"Cl130": "H132 1.28", "H132": "Cl130 1.28"}, "bader_charges_e": {"Cl130": -0.29, "H132": 0.29}, "homo_lumo_gap_eV": {"r²SCAN+rVV10": 7.77, "HSE06-D3(BJ)": 8.29}}]}, "structures": {"about": "Positions in Å of the reacting groups and the atoms that hold them, with the vacuum along +z. The slab is periodic in its plane, so two bonded atoms may be printed a cell apart. The minima and saddles are r²SCAN+rVV10's.", "the path's start": "Ga1 3.66 -0.01 16.40; Ga3 0.92 1.58 16.50; Ga6 3.66 3.18 16.30; H121 6.33 4.72 18.02; H125 0.91 1.70 18.05; N126 3.55 3.27 18.37; H127 2.60 2.91 18.55; H128 4.17 2.51 18.70; Si129 3.80 4.79 19.27; Cl130 3.69 0.06 18.60; Cl131 2.32 5.03 20.63; H132 5.10 4.77 19.95; H133 3.70 5.91 18.27", "the saddle": "Ga1 3.66 -0.02 16.41; Ga3 0.93 1.58 16.54; Ga6 3.66 3.15 16.50; H121 6.40 4.78 18.12; H125 0.82 1.62 18.08; N126 3.86 3.70 18.31; H127 5.66 4.46 18.17; H128 3.27 4.52 18.40; Si129 4.03 3.09 19.93; Cl130 3.65 -0.05 18.58; Cl131 2.28 2.40 20.75; H132 5.06 2.05 19.99; H133 4.41 4.26 20.76", "the surface after the step": "Ga1 3.64 0.03 16.44; Ga3 0.95 1.56 16.31; Ga6 3.69 3.15 16.41; H121 6.41 4.76 18.08; H125 1.33 1.37 17.99; N126 3.59 2.76 18.27; H127 5.13 2.92 21.15; H128 3.44 3.48 18.96; Si129 2.99 1.21 18.48; Cl131 2.66 0.67 20.42; H133 5.52 3.54 21.06"}, "notes_on_the_results": {"doubts": ["As relaxed, the surface differs from the surface as it was built and described: it has gained 1 Ga–N bond.", "As the surface before the step was relaxed, Ga1–N126 formed, so it may differ from its description.", "At the path's start Si129–Cl130 parted already. No saddle was located for that, and one may lie higher.", "By the saddle, H121–H127 formed too. The equation doesn't show that, and the energies include it.", "By the path's end, H127–H133 formed, and Si129–H133 parted too. The equation doesn't show that, and the energies include it.", "By the surface after the step, Ga1–Si129, Ga3–Si129 and H125–Si129 formed too. The equation doesn't show that, and the energies include it.", "One of the potential's lowest adsorbed complexes reacted as DFT relaxed it, by this step or another, so there may be a way with no barrier, or a deeper well before the saddle.", "The barrier counts from a well 1.50 eV below the whole adsorbed gas, in which a ligand has passed to the surface (Ga1–Cl130 formed). It isn't that of a direct exchange."]}, "run_times": ["relaxations with the learned potential PET-MAD and D3(BJ) (128 atoms): 127 s on 8 vCPUs (AMD EPYC).", "search for the step's paths with the learned potential PET-MAD and D3(BJ) (133 atoms): 8,147 s on 16 vCPUs (AMD EPYC).", "r²SCAN+rVV10 relaxation in our DFT code, with the learned potential PET-MAD choosing the steps, 5 runs (128 to 133 atoms): 82 to 1,013 s each on 16 vCPUs (AMD EPYC, Intel Xeon).", "r²SCAN+rVV10 single point in our DFT code, with a search for lower electronic states, 9 runs (128 to 133 atoms): 166 to 558 s each on 16 vCPUs (AMD EPYC, Intel Xeon).", "r²SCAN+rVV10 relaxation of a molecule in our DFT code, with the learned potential PET-MAD choosing the steps, 2 runs (2 to 5 atoms): 16 to 145 s each on 8 vCPUs (AMD EPYC, Intel Xeon).", "r²SCAN+rVV10 single point of a molecule in our DFT code, with a search for lower electronic states, 2 runs (2 to 5 atoms): 22 to 145 s each on 8 vCPUs (AMD EPYC 9755, Intel Xeon).", "r²SCAN+rVV10 search for saddles and their ends in our DFT code, with the learned potential PET-MAD choosing the steps, 3 runs (133 atoms): 2,484 to 3,533 s each on 16 vCPUs (AMD EPYC, Intel Xeon).", "search for the lowest product with the learned potential PET-MAD and D3(BJ) (133 atoms): 277 s on 16 vCPUs (Intel Xeon).", "rev-vdW-DF2 single point in our DFT code, with a search for lower electronic states, 3 runs (128 to 133 atoms): 105 to 233 s each on 16 vCPUs (AMD EPYC, Intel Xeon).", "RPBE single point in our DFT code, with a search for lower electronic states, 3 runs (128 to 133 atoms): 94 to 134 s each on 16 vCPUs (AMD EPYC).", "HSE06-D3(BJ) single point in our DFT code, with a search for lower electronic states, 2 runs (131 to 133 atoms): 29 to 35 s each on one H100.", "ωB97M-V single point in our DFT code, with a search for lower electronic states, 2 runs (131 to 133 atoms): 66 to 109 s each on one H100.", "rev-vdW-DF2 single point of a molecule in our DFT code, with a search for lower electronic states, 2 runs (2 to 5 atoms): 16 to 22 s each on 8 vCPUs (AMD EPYC, AMD EPYC 9755).", "RPBE single point of a molecule in our DFT code, with a search for lower electronic states, 2 runs (2 to 5 atoms): 6 to 13 s each on 8 vCPUs (AMD EPYC, AMD EPYC 9755).", "HSE06-D3(BJ) single point of a molecule in our DFT code, with a search for lower electronic states, 2 runs (2 to 5 atoms): 12 to 30 s each on 8 vCPUs (AMD EPYC, AMD EPYC 9755).", "ωB97M-V single point of a molecule in our DFT code, with a search for lower electronic states, 2 runs (2 to 5 atoms): 44 to 64 s each on 8 vCPUs (AMD EPYC, AMD EPYC 9755).", "HSE06-D3(BJ) single point in our DFT code, with a search for lower electronic states (128 atoms): 30 s on one H200.", "ωB97M-V single point in our DFT code, with a search for lower electronic states (128 atoms): 59 s on one H200.", "rev-vdW-DF2 single points on 3 structures in our DFT code, with a search for lower electronic states (133 atoms): 747 s on 16 vCPUs (Intel Xeon).", "RPBE single points on 3 structures in our DFT code, with a search for lower electronic states (133 atoms): 469 s on 16 vCPUs (AMD EPYC 9755).", "HSE06-D3(BJ) single points on 3 structures in our DFT code, with a search for lower electronic states (133 atoms): 94 s on one H100.", "ωB97M-V single points on 3 structures in our DFT code, with a search for lower electronic states (133 atoms): 219 s on one H100.", "r²SCAN+rVV10 force constants by finite differences in our DFT code, 5 runs (128 to 133 atoms): 718 to 2,225 s each on 16 vCPUs (AMD EPYC 9755, Intel Xeon).", "r²SCAN+rVV10 force constants by finite differences in our DFT code, 2 runs (2 to 5 atoms): 37 to 119 s each on 8 vCPUs (AMD EPYC 9755)."]}